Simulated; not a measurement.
{"formula": "TaNb2In", "space_group": "Cmmm", "property": "relaxed structure and formation energy", "method": {"name": "r²SCAN", "program": "dft", "known_error": "On alloys and other crystals with few anions or none in our tests, it missed measured formation enthalpies by 0.05 eV per atom and volumes by 1.5% on average. Its competing phases and elements may have used any of our builds. Put on one zero, their energies agreed within 0.13 meV per atom in nine of ten, but about one magnetic run in fifty ended in another state."}, "notes": ["A learned potential took the relaxation's first steps, and DFT finished it. No distortion of lower symmetry was looked for, except any that an order of spins or orbitals brings, so the crystal may be unstable against one.", "The values with spin–orbit coupling rest on a further run, with no atom moved. All the others leave it out.", "The hull is built from a list of measured and predicted phases of these elements, in the same method. Most of those were relaxed by a learned potential and then loosely by DFT, which in a few left the potential's cell as it was.", "In our tests the cohesive energies of 22 transition metals missed by 0.4 eV per atom on average, and a compound carries its elements' errors in proportion.", "The states at the Fermi level are averaged over about 0.1 eV.", "The formation energy is relative to bcc Ta, bcc Nb and tetragonal In."], "structure": {"cell": {"a": 3.494, "b": 4.596, "c": 9.397}, "sites": [["Ta", "2a", 0, 0, 0], ["Nb", "4l", 0, 0.5, 0.2431], ["In", "2d", 0, 0, 0.5]], "relaxed_in": "r²SCAN", "before_relaxation": {"source": "a calculated one, made by putting other elements into a structure from the Materials Project or the Crystallography Open Database and relaxing it with the learned potential PET-OMat", "space_group": "Cmmm", "cell": {"a": 3.48, "b": 4.69, "c": 9.418}, "sites": [["Ta", "2a", 0, 0, 0], ["Nb", "4l", 0, 0.5, 0.2409], ["In", "2d", 0, 0, 0.5]]}}, "values": {"formation_energy_eV_per_atom": -0.021, "energy_above_hull_meV_per_atom": 52, "cohesive_energy_eV_per_atom": 5.83, "band_gap_eV": 0.0, "states_at_fermi_level_per_eV_per_atom": 0.83, "unenhanced_sommerfeld_coefficient_mJ_per_K2_per_mol_of_atoms": 1.95, "density_g_per_cm3": 10.6, "volume_Å3_per_atom": 18.86, "magnetic_order": "none", "formation_energy_with_spin_orbit_eV_per_atom": -0.025, "band_gap_with_spin_orbit_eV": 0.0, "states_at_fermi_level_with_spin_orbit_per_eV_per_atom": 0.85, "dimensions_of_bonding": 3, "is_polar": false, "nearest_neighbours_Å": {"Ta–Nb": 2.88, "In–In": 2.89}, "neighbours": {"Ta": "8 Nb (4 at 2.88 and 4 at 3.24 Å) and 6 Ta (4 at 2.89 and 2 at 3.49 Å)", "Nb": "4 Ta (2 at 2.88 and 2 at 3.24 Å), 6 Nb (4 at 2.89 and 2 at 3.49 Å) and 4 In (2 at 2.98 and 2 at 3.33 Å)", "In": "4 In at 2.89 Å and 8 Nb (4 at 2.98 and 4 at 3.33 Å)"}, "lowest_mixture_of_other_formulas": [{"formula": "Nb3In", "space_group": "P4/mmm", "share_of_atoms": 0.615, "formation_energy_eV_per_atom": -0.085, "structure_is_from": "Alexandria"}, {"formula": "Ta", "space_group": "P-42_1m", "share_of_atoms": 0.25, "formation_energy_eV_per_atom": -0.01, "lies_below_the_elements_reference": true, "structure_is_from": "the Materials Project"}, {"formula": "Nb2In5", "space_group": "P4/mbm", "share_of_atoms": 0.135, "formation_energy_eV_per_atom": -0.135, "structure_is_by_analogy": true}], "energy_above_that_mixture_meV_per_atom": 52}, "notes_on_the_results": {"notes": ["Another structure of this formula, one from Alexandria in space group P4/mmm, lies 48 meV per atom below the crystal. That structure has a formation energy of −0.068 eV per atom and 18.8 Å³ per atom, and is listed with 4 atoms in its primitive cell. On its own mesh of k-points, that structure's gap is zero in r²SCAN.", "No lower state came from starting with parallel or opposed spins."]}, "run_times": {"relaxation_and_ground_state": ["r²SCAN single point, 15 runs: from 6 s (4 atoms, 432 k-points, light settings) to 25 s (8 atoms, 200 k-points, spin-polarised, light settings) on 4 vCPUs (AMD EPYC), summing to 3.5 min.", "r²SCAN single point (8 atoms, 200 k-points, spin-polarised, light settings): 9 s on 16 vCPUs (AMD EPYC).", "r²SCAN relaxation (4 atoms, 484 k-points, 7 steps): 22 s on 4 vCPUs (AMD EPYC).", "r²SCAN relaxation (4 atoms, 2,888 k-points, 6 steps): 20 s on 16 vCPUs (AMD EPYC).", "r²SCAN single point with band energies (4 atoms, 576 k-points, bands at 522 k-points): 19 s on 4 vCPUs (AMD EPYC).", "r²SCAN single point with density of states (4 atoms, 2,000 k-points): 25 s on 4 vCPUs (AMD EPYC).", "r²SCAN+SOC single point with density of states (4 atoms, 2,000 k-points): 23 s on 16 vCPUs (AMD EPYC).", "Together these used 32 vCPU-minutes."]}}